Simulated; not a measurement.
{"formula": "LuCuSn", "space_group": "P6_3mc", "property": "Seebeck coefficient against doping and temperature", "of": {"carriers": "electrons"}, "method": {"name": "Boltzmann equation at a constant relaxation time, on r²SCAN's bands with spin–orbit coupling", "program": "The DFT code and BoltzTraP2 26.3.1", "known_error": "In our tests on six undoped semimetals at 300 K, it had the wrong sign in four, and missed the measured coefficients by 9 to 177 μV/K. In later tests with the DFT code on ScAs and WSi₂, whose bands overlap by over 1 eV, it had the right signs, and missed their small coefficients by up to 7 μV/K. Our only test on a doped crystal whose bands overlap by over 0.1 eV in r²SCAN was Cu₃SbSe₄, which is really a semiconductor, and there it missed measured coefficients by up to 340 μV/K."}, "notes": ["Each mass is that of one parabolic band with as many electrons and the same conductivity or Seebeck coefficient. Those are of the electrons alone, and count the undoped crystal's own among them.", "The values without an axis are for grains of all orientations side by side.", "While one sign of carrier conducts, the coefficient depends on how the relaxation time changes with energy, and not on its length. The second set of values has scattering in proportion to the density of states, which in doped crystals missed measurements by more, nearly always falling short, and sometimes had the wrong sign. Among undoped semimetals it had the measured sign in CoSi, NbP, NbAs, TaAs and ScAs, but on r²SCAN's bands not in Fe₂VAl.", "Doping only moves the Fermi level in the static crystal's bands, which is crude at 10²¹ per cm³. Phonon drag and polarons are left out, and whether the crystal can be so doped or so heated isn't calculated.", "The remaining notes are on the crystal's structure and ground state.", "A real form can lie above another if it is made at high pressure or temperature. DFT can also misrank two forms, as r²SCAN puts rutile above anatase, and hcp Co above bcc."], "caution": "Some of these results are doubtful; see the notes after them.", "values": {"net_doping_per_cm3": [1e+18, 1e+19, 1e+20, 1e+21], "seebeck_coefficient_microvolt_per_K": {"300 K": [-11, -11, -11, -11], "600 K": [-22, -22, -22, -21], "900 K": [-29, -29, -30, -31]}, "seebeck_coefficient_with_scattering_by_density_of_states_microvolt_per_K": {"300 K": [2, 2, 2, 4], "600 K": [1, 1, 2, 8], "900 K": [-1, -1, 1, 9]}, "seebeck_coefficient_by_axis_microvolt_per_K": {"a": {"300 K": [-11, -11, -11, -10], "600 K": [-22, -22, -22, -20], "900 K": [-31, -31, -31, -29]}, "c": {"300 K": [-10, -10, -10, -12], "600 K": [-17, -17, -19, -27], "900 K": [-20, -20, -23, -40]}}, "conductivity_over_relaxation_time_1e18_per_ohm_m_s": {"300 K": [110, 110, 110, 140], "600 K": [110, 110, 110, 140], "900 K": [110, 110, 110, 140]}, "conductivity_over_relaxation_time_by_axis_1e18_per_ohm_m_s": {"a": {"300 K": [140, 140, 150, 180], "600 K": [140, 140, 140, 180], "900 K": [140, 140, 140, 170]}, "c": {"300 K": [50, 50, 51, 63], "600 K": [51, 51, 52, 63], "900 K": [53, 53, 54, 65]}}, "undoped_seebeck_coefficient_microvolt_per_K": {"300 K": -11, "600 K": -22, "900 K": -29}, "undoped_seebeck_coefficient_with_scattering_by_density_of_states_microvolt_per_K": {"300 K": 2, "600 K": 1, "900 K": -1}, "undoped_seebeck_coefficient_by_axis_microvolt_per_K": {"a": {"300 K": -11, "600 K": -22, "900 K": -31}, "c": {"300 K": -10, "600 K": -17, "900 K": -20}}, "undoped_conductivity_over_relaxation_time_1e18_per_ohm_m_s": {"300 K": 110, "600 K": 110, "900 K": 110}, "undoped_conductivity_over_relaxation_time_by_axis_1e18_per_ohm_m_s": {"a": {"300 K": 140, "600 K": 140, "900 K": 140}, "c": {"300 K": 50, "600 K": 51, "900 K": 53}}, "undoped_carriers_of_each_sign_per_cm3": {"300 K": 6.2e+20, "600 K": 6.4e+20, "900 K": 6.9e+20}, "fermi_level_above_the_conduction_band_bottom_eV": {"300 K": [0.25, 0.26, 0.27, 0.4], "600 K": [0.25, 0.25, 0.26, 0.4], "900 K": [0.24, 0.24, 0.26, 0.39]}, "conductivity_mass_in_electron_masses": {"300 K": [0.36, 0.36, 0.37, 0.44], "600 K": [0.37, 0.37, 0.38, 0.45], "900 K": [0.4, 0.4, 0.41, 0.47]}, "seebeck_mass_in_electron_masses": {"300 K": [0.93, 0.94, 0.94, 0.99], "600 K": [0.96, 0.96, 0.96, 1.0], "900 K": [0.98, 0.98, 0.99, 1.0]}, "highest_power_factor_over_relaxation_time_1e10_W_per_m_K2_s": {"300 K": 1.6, "600 K": 6.3, "900 K": 13}, "doping_at_that_power_factor_per_cm3": {"300 K": 1e+21, "600 K": 1e+21, "900 K": 1e+21}, "seebeck_coefficient_at_that_power_factor_microvolt_per_K": {"300 K": -11, "600 K": -21, "900 K": -31}, "overlap_of_these_bands_eV": 1.1}, "structure": {"cell": {"a": 4.457, "c": 7.114}, "sites": [["Lu", "2a", 0, 0, 0], ["Cu", "2b", "1/3", "2/3", 0.1679], ["Sn", "2b", "1/3", "2/3", 0.7689]], "relaxed_in": "r²SCAN", "starting_structure": "a calculated one from the Materials Project"}, "ground_state": {"method": "r²SCAN", "program": "dft", "energy_above_hull_meV_per_atom": 14, "magnetic_order": "none"}, "notes_on_the_results": {"notes": ["The undoped crystal's own electrons and holes change the coefficient by 10 μV/K or more up to 10²¹ per cm³ at 300 K, up to 10²¹ at 600 K and up to 10²¹ at 900 K, and the second set's often at heavier doping and lower temperature too. Those values hang on the overlap, and on giving electrons and holes the same relaxation time. r²SCAN can close a real gap. HSE06 gives these bands no gap.", "The bands have an overlap of 1.10 eV, against an overlap of 1.06 eV without spin–orbit coupling. A narrow gap or an overlap can change much with the method, and these results with it.", "Within 0.3 eV of their bottom, the conduction bands have minima at M (3 valleys). Valleys with a barrier of under 15 meV between them count as one.", "BoltzTraP2 interpolated the bands from 743 k-points that symmetry leaves distinct, and misses further points in and around the overlap by about 2 meV.", "If the real crystal has a gap, even HSE06 may leave it too narrow or closed, since the structure was relaxed without one, which can move the bonds that set it.", "The undoped values hang on the overlap, and the coefficient above all on the assumption that electrons and holes have the same relaxation time. At 300 and 600 K the two sets disagree even in its sign, so the bands alone don't settle it.", "The highest power factor is sought among the dopings of 10¹⁷ to 10²¹ per cm³ that give the coefficient the carriers' own sign, and leave the Fermi level within 0.5 eV of the overlap. At 300, 600 and 900 K it is still rising at one of those limits. At 300, 600 and 900 K its coefficient is under 100 μV/K in size, so the carriers' own conduction of heat would leave a poor thermoelectric.", "The remaining notes are on the crystal's structure and ground state.", "The crystal lies 14 meV per atom above another structure of this formula, one built by analogy with a form of LuAuSn, in space group F-43m."]}, "run_times": {"this_property": ["r²SCAN+SOC single point with band energies, 4 runs (6 atoms, 486 k-points): from 18 s (bands at 48 k-points) to 61 s (bands at 239 k-points) on 16 vCPUs (AMD EPYC), summing to 2.8 min.", "BoltzTraP2, band interpolation and Boltzmann transport (6 atoms, 22 bands, 743 irreducible k-points): 68 s on 4 vCPUs (AMD EPYC).", "BoltzTraP2, band interpolation and search for valleys (6 atoms, 22 bands, 743 irreducible k-points): 47 s on 4 vCPUs (AMD EPYC).", "Together these used 52 vCPU-minutes."]}}